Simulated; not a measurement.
{"material": "KTaO₃/PbZr₀.₅Hf₀.₅O₃ on SrHfO₃(001)", "family": "junctions of perovskite oxides", "design": {"substrate": "SrHfO3", "face": "001", "first": "KTaO3", "second": "PbZr0.5Hf0.5O3"}, "junction": "KTaO₃/PbZr₀.₅Hf₀.₅O₃ on SrHfO₃(001)", "structure": "perovskite", "substrate": "SrHfO₃", "face": "(001)", "method": {"program": "dft", "version": "0.2.0 for most permittivities and relaxations of superlattices", "settings": "PAW at 520 eV. Each layer is relaxed in r²SCAN as a strained bulk crystal. Its band edges are those of a dielectric-dependent hybrid, which is PBE0 with its share of exact exchange set once to the inverse of the layer's electronic permittivity in r²SCAN. r²SCAN adds the shifts from a finer k-mesh and from spin–orbit coupling. The potentials at the atoms of an r²SCAN superlattice line up the two layers, whose middles are held while the interfaces relax, and the barriers are the mean of its two interfaces'."}, "check_against_measurements": {"summary": "The barrier for holes was compared with five measured junctions (Schafranek et al., 2011; Treske et al., 2015; Baniecki et al., 2017; Kim et al., 2019; Hoffmann et al., 2026), which are too few for a verdict. Two of the five are photoemission values that their authors think 0.3 and 0.4 eV too small, and two more junctions were left out since laboratories disagree. Its mean error was 0.58 eV in a value, more than the measured values' mean size of 0.34 eV, and 0.43 eV in a change between two junctions, which beats predicting no change (0.73 eV) only through one of the five. Two barriers calculated as 1.1 eV were measured as 0.16 and 0.30 eV, and one calculated as −0.54 eV as 0.15 eV. HSE06, which hadn't been chosen beforehand, did better on the same five, with 0.37 eV in a value and 0.16 eV in a change. The barrier for electrons did worse than predicting no change, with a mean error of 1.2 eV on six junctions, whose values were derived from valence offsets and gaps, or from tunnelling fits that their authors call underestimates (Kim et al., 2017 and 2019; Cho et al., 2021). Alloys and the gaps are unchecked.", "properties": {"barrier for holes": {"bar": "missed, with too few cases, an error in a change of 0.43 eV, against a bar of 0.35 and 0.73 for predicting no change, and an error in a value of 0.58 eV, against a bar of 0.17", "least_change_taken_as_resolved": "0.75 eV"}}, "failed": {"barrier for electrons": "an error in a change of 0.83 eV, against a bar of 0.13 and 0.27 for predicting no change"}}, "warnings": "An alloy is one small ordered cell, the interfaces are undoped, and the atoms don't vibrate. Whether a layer could be grown, or would relax its strain, separate or take another structure, is untested. Each bulk layer keeps a centre of inversion, so a ferroelectric is calculated unpolarised. The superlattice's free planes can polarise. In five junctions with a titanate, barring their moves in the plane changed the r²SCAN line-up by up to 0.05 eV. Relaxed in the DFT code's r²SCAN, eleven alloys' lattice constants lay from 0.1% below to 0.8% above the interpolated ones, so an alloy's strains can be out by that much. Two B cations in equal amounts are in rock-salt order, whose gap may be far from a random alloy's. The layers share an AO plane at one interface and a BO₂ plane at the other, and the barriers are the mean of the two. Those planes leave no charge even where the cations' valences differ, so any electron gas is left out.", "definitions": "The barrier for electrons is the second layer's conduction edge less the first's, and that for holes is the first's valence edge less the second's. Of the four methods, the last is the result, and the only one that the check against measurements speaks of. The substrate only sets the lattice in the plane. Strain is positive under tension, against a lattice that in an alloy is interpolated linearly between calculated ones.", "barriers_from_the_first_layer_into_the_second_eV": {"r²SCAN": {"electrons": 1.152, "holes": -0.379}, "HSE06": {"electrons": 1.03, "holes": -0.623}, "dielectric-dependent hybrid": {"electrons": 0.943, "holes": -0.709}, "that hybrid with spin–orbit coupling": {"electrons": 0.692, "holes": -0.705}}, "calculated_alignment": "staggered (type II)", "layers": [{"material": "KTaO₃", "is_an_ordered_model_of_an_alloy": false, "strains_along_the_cell_vectors_in_the_plane_percent": [2.43, 2.43], "principal_strains_in_the_plane_percent": [2.43, 2.43], "strain_along_the_growth_percent": -0.81, "mean_bonds_A": {"Ta–O": 2.022}, "mean_B_O_B_angles_degrees": {"in the plane": 180.0, "across the plane": 180.0}, "electronic_permittivity_r2scan": 4.99, "share_of_exact_exchange": 0.2, "orbitals_of_the_edges_r2scan": {"valence": {"O 2p": 1.0}, "conduction": {"Ta 5d": 1.0}}, "gap_eV": {"r²SCAN": 2.45, "HSE06": 3.391, "dielectric-dependent hybrid": 3.701, "that hybrid with spin–orbit coupling": 3.568}, "structure_before_relaxing_A": {"symbols": ["O", "O", "O", "O", "O", "O", "O", "O", "O", "O", "O", "O", "Ta", "Ta", "Ta", "Ta", "K", "K", "K", "K"], "cell": [[5.78, 0.0, 0.0], [0.0, 5.78, 0.0], [0.0, 0.0, 7.865969]], "positions": [[1.3005, 1.5895, -0.196659], [4.1905, 1.3005, 0.196659], [1.5895, 4.4795, -0.196659], [4.4795, 4.1905, 0.196659], [0.288985, 0.0, 1.966492], [2.601015, 2.89, 1.966492], [1.3005, 1.5895, 4.129644], [4.1905, 1.3005, 3.736325], [1.5895, 4.4795, 4.129644], [4.4795, 4.1905, 3.736325], [-0.288985, 0.0, 5.899477], [3.178985, 2.89, 5.899477], [0.0, 0.0, 0.0], [2.89, 2.89, 0.0], [0.0, 0.0, 3.932984], [2.89, 2.89, 3.932984], [2.89, 0.0, 1.966492], [0.0, 2.89, 1.966492], [2.89, 0.0, 5.899477], [0.0, 2.89, 5.899477]]}, "structure_after_relaxing_A": {"symbols": ["O", "O", "O", "O", "O", "O", "O", "O", "O", "O", "O", "O", "Ta", "Ta", "Ta", "Ta", "K", "K", "K", "K"], "cell": [[5.78, 0.0, 0.0], [0.0, 5.78, 0.0], [0.0, 0.0, 7.91509]], "positions": [[1.445002, 1.444998, 7.915083], [4.335002, 1.445002, 7e-06], [1.444998, 4.334998, 7.915083], [4.334998, 4.335002, 7e-06], [2.1e-05, 0.0, 1.978772], [2.889979, 2.89, 1.978772], [1.445002, 1.444998, 3.957552], [4.335002, 1.445002, 3.957538], [1.444998, 4.334998, 3.957552], [4.334998, 4.335002, 3.957538], [5.779979, -0.0, 5.936317], [2.890021, 2.89, 5.936317], [0.0, 0.0, 0.0], [2.89, 2.89, 0.0], [0.0, 0.0, 3.957545], [2.89, 2.89, 3.957545], [2.89, 1.1e-05, 1.978772], [-0.0, 2.890011, 1.978772], [2.89, -1.1e-05, 5.936317], [0.0, 2.889989, 5.936317]]}}, {"material": "PbZr₀.₅Hf₀.₅O₃", "is_an_ordered_model_of_an_alloy": true, "strains_along_the_cell_vectors_in_the_plane_percent": [-0.86, -0.86], "principal_strains_in_the_plane_percent": [-0.86, -0.86], "strain_along_the_growth_percent": 0.74, "mean_bonds_A": {"Zr–O": 2.101, "Hf–O": 2.085}, "mean_B_O_B_angles_degrees": {"in the plane": 157.0, "across the plane": 159.8}, "electronic_permittivity_r2scan": 5.86, "share_of_exact_exchange": 0.171, "orbitals_of_the_edges_r2scan": {"valence": {"O 2p": 0.762, "Pb 6s": 0.23}, "conduction": {"O 2s": 0.149, "O 2p": 0.09, "Zr 4s": 0.006, "Zr 5s": 0.006, "Zr 4d": 0.029, "Hf 5d": 0.024, "Pb 6p": 0.686}}, "gap_eV": {"r²SCAN": 3.223, "HSE06": 3.797, "dielectric-dependent hybrid": 3.935, "that hybrid with spin–orbit coupling": 3.555}, "structure_before_relaxing_A": {"symbols": ["O", "O", "O", "O", "O", "O", "O", "O", "O", "O", "O", "O", "Zr", "Hf", "Hf", "Zr", "Pb", "Pb", "Pb", "Pb"], "cell": [[5.78, 0.0, 0.0], [0.0, 5.78, 0.0], [0.0, 0.0, 8.286715]], "positions": [[1.3005, 1.5895, -0.20719], [4.1905, 1.3005, 0.20719], [1.5895, 4.4795, -0.20719], [4.4795, 4.1905, 0.20719], [0.28897, 0.0, 2.071679], [2.60103, 2.89, 2.071679], [1.3005, 1.5895, 4.350547], [4.1905, 1.3005, 3.936168], [1.5895, 4.4795, 4.350547], [4.4795, 4.1905, 3.936168], [-0.28897, 0.0, 6.215036], [3.17897, 2.89, 6.215036], [0.0, 0.0, 0.0], [2.89, 2.89, 0.0], [0.0, 0.0, 4.143358], [2.89, 2.89, 4.143358], [2.89, 0.0, 2.071679], [0.0, 2.89, 2.071679], [2.89, 0.0, 6.215036], [0.0, 2.89, 6.215036]]}, "structure_after_relaxing_A": {"symbols": ["O", "O", "O", "O", "O", "O", "O", "O", "O", "O", "O", "O", "Zr", "Hf", "Hf", "Zr", "Pb", "Pb", "Pb", "Pb"], "cell": [[5.78, 0.0, 0.0], [0.0, 5.78, 0.0], [0.000308, 0.0, 8.305172]], "positions": [[1.226745, 1.672521, 8.035898], [4.103197, 1.22548, 0.266441], [1.677111, 4.55452, 8.038731], [4.553562, 4.107479, 0.269273], [0.367445, 0.0466, 2.085272], [2.522709, 2.9366, 2.067314], [1.21335, 1.66452, 4.419027], [4.116591, 1.217479, 3.883313], [1.663716, 4.562521, 4.421859], [4.566957, 4.11548, 3.886145], [5.412863, -0.0466, 6.219899], [3.257599, 2.8434, 6.237858], [0.0, 0.0, 0.0], [2.89, 2.89, -0.0], [0.000154, 0.0, 4.152586], [2.890154, 2.89, 4.152586], [2.901268, -0.085594, 2.073896], [-0.011114, 2.804406, 2.07869], [2.87904, 0.085594, 6.231276], [0.011421, 2.975594, 6.226482]]}}], "superlattice": {"thicknesses_A": {"KTaO₃": 21.8, "PbZr₀.₅Hf₀.₅O₃": 27.0}, "atoms_held": [1, 3, 6, 8, 11, 14, 17, 20, 23, 26, 29, 31, 34, 36, 39, 42, 45, 48, 51, 53, 56, 59, 63, 66, 70, 73, 76, 79, 82, 85, 89, 92, 95, 98, 102, 105, 108, 111, 115, 118], "structure_before_relaxing_A": {"symbols": ["O", "O", "O", "O", "O", "O", "O", "O", "O", "O", "O", "O", "O", "O", "O", "O", "O", "O", "O", "O", "O", "O", "O", "O", "O", "O", "O", "O", "O", "O", "O", "O", "O", "Ta", "Ta", "Ta", "Ta", "Ta", "Ta", "Ta", "Ta", "Ta", "Ta", "Ta", "K", "K", "K", "K", "K", "K", "K", "K", "K", "K", "K", "O", "O", "O", "O", "O", "O", "O", "O", "O", "O", "O", "O", "O", "O", "O", "O", "O", "O", "O", "O", "O", "O", "O", "O", "O", "O", "O", "O", "O", "O", "O", "O", "O", "O", "O", "O", "O", "O", "O", "Zr", "Zr", "Zr", "Hf", "Hf", "Hf", "Hf", "Hf", "Hf", "Hf", "Zr", "Zr", "Zr", "Pb", "Pb", "Pb", "Pb", "Pb", "Pb", "Pb", "Pb", "Pb", "Pb", "Pb", "Pb", "Pb"], "cell": [[5.78, 0.0, 0.0], [0.0, 5.78, 0.0], [0.001001, 0.0, 48.758306]], "positions": [[1.446003, 1.444998, 48.7583], [1.445002, 1.444998, 7.915083], [1.445002, 1.444998, 15.830173], [4.335002, 1.445002, 7.915097], [4.335002, 1.445002, 15.830187], [1.445999, 4.334998, 48.7583], [1.444998, 4.334998, 7.915083], [1.444998, 4.334998, 15.830173], [4.334998, 4.335002, 7.915097], [4.334998, 4.335002, 15.830187], [5.780021, 0.0, 1.978772], [5.780021, 0.0, 9.893862], [5.780021, 0.0, 17.808952], [2.889979, 2.89, 1.978772], [2.889979, 2.89, 9.893862], [2.889979, 2.89, 17.808952], [1.445002, 1.444998, 3.957552], [1.445002, 1.444998, 11.872642], [1.445002, 1.444998, 19.787732], [4.335002, 1.445002, 3.957538], [4.335002, 1.445002, 11.872628], [4.335002, 1.445002, 19.787718], [1.444998, 4.334998, 3.957552], [1.444998, 4.334998, 11.872642], [1.444998, 4.334998, 19.787732], [4.334998, 4.335002, 3.957538], [4.334998, 4.335002, 11.872628], [4.334998, 4.335002, 19.787718], [5.779979, 0.0, 5.936317], [5.779979, 0.0, 13.851407], [2.890021, 2.89, 5.936317], [2.890021, 2.89, 13.851407], [2.890021, 2.89, 21.766497], [0.0, 0.0, 0.0], [5.78, 0.0, 7.91509], [5.78, 0.0, 15.83018], [2.89, 2.89, 7.91509], [2.89, 2.89, 15.83018], [5.78, 0.0, 3.957545], [5.78, 0.0, 11.872635], [5.78, 0.0, 19.787725], [2.89, 2.89, 3.957545], [2.89, 2.89, 11.872635], [2.89, 2.89, 19.787725], [2.89, 1.1e-05, 1.978772], [2.89, 1.1e-05, 9.893862], [2.89, 1.1e-05, 17.808952], [5.78, 2.890011, 1.978772], [5.78, 2.890011, 9.893862], [5.78, 2.890011, 17.808952], [2.89, 5.779989, 5.936317], [2.89, 5.779989, 13.851407], [5.78, 2.889989, 5.936317], [5.78, 2.889989, 13.851407], [5.78, 2.889989, 21.766497], [1.226514, 1.672521, 23.573517], [1.226822, 1.672521, 31.878689], [1.22713, 1.672521, 40.183861], [4.103274, 1.22548, 24.109232], [4.103582, 1.22548, 32.414404], [4.10389, 1.22548, 40.719576], [4.103197, 1.22548, 0.266441], [1.67688, 4.55452, 23.57635], [1.677188, 4.55452, 31.881522], [1.677496, 4.55452, 40.186694], [4.553639, 4.107479, 24.112064], [4.553947, 4.107479, 32.417236], [4.554255, 4.107479, 40.722408], [4.553562, 4.107479, 0.269273], [0.367522, 0.0466, 25.928063], [0.36783, 0.0466, 34.233235], [0.368138, 0.0466, 42.538407], [2.522786, 2.9366, 25.910105], [2.523094, 2.9366, 34.215277], [2.523402, 2.9366, 42.520449], [1.213427, 1.66452, 28.261818], [1.213735, 1.66452, 36.56699], [1.214043, 1.66452, 44.872162], [4.116668, 1.217479, 27.726104], [4.116976, 1.217479, 36.031276], [4.117284, 1.217479, 44.336448], [1.663793, 4.562521, 28.26465], [1.664101, 4.562521, 36.569822], [1.664409, 4.562521, 44.874994], [4.567034, 4.11548, 27.728936], [4.567342, 4.11548, 36.034108], [4.56765, 4.11548, 44.33928], [5.412632, 5.7334, 21.757518], [5.41294, 5.7334, 30.06269], [5.413248, 5.7334, 38.367862], [5.413556, 5.7334, 46.673034], [3.257676, 2.8434, 30.080649], [3.257984, 2.8434, 38.385821], [3.258292, 2.8434, 46.690993], [5.780077, 0.0, 23.842791], [5.780385, 0.0, 32.147963], [5.780693, 0.0, 40.453135], [2.890077, 2.89, 23.842791], [2.890385, 2.89, 32.147963], [2.890693, 2.89, 40.453135], [2.89, 2.89, 0.0], [5.780231, 0.0, 27.995377], [5.780539, 0.0, 36.300549], [5.780847, 0.0, 44.605721], [2.890231, 2.89, 27.995377], [2.890539, 2.89, 36.300549], [2.890847, 2.89, 44.605721], [2.901345, 5.694406, 25.916687], [2.901653, 5.694406, 34.221859], [2.901961, 5.694406, 42.527031], [5.768963, 2.804406, 25.921481], [5.769271, 2.804406, 34.226653], [5.769579, 2.804406, 42.531825], [2.878809, 0.085594, 21.768895], [2.879117, 0.085594, 30.074067], [2.879425, 0.085594, 38.379239], [2.879733, 0.085594, 46.684411], [0.011498, 2.975594, 30.069273], [0.011806, 2.975594, 38.374445], [0.012114, 2.975594, 46.679617]]}, "structure_after_relaxing_A": {"symbols": ["O", "O", "O", "O", "O", "O", "O", "O", "O", "O", "O", "O", "O", "O", "O", "O", "O", "O", "O", "O", "O", "O", "O", "O", "O", "O", "O", "O", "O", "O", "O", "O", "O", "Ta", "Ta", "Ta", "Ta", "Ta", "Ta", "Ta", "Ta", "Ta", "Ta", "Ta", "K", "K", "K", "K", "K", "K", "K", "K", "K", "K", "K", "O", "O", "O", "O", "O", "O", "O", "O", "O", "O", "O", "O", "O", "O", "O", "O", "O", "O", "O", "O", "O", "O", "O", "O", "O", "O", "O", "O", "O", "O", "O", "O", "O", "O", "O", "O", "O", "O", "O", "Zr", "Zr", "Zr", "Hf", "Hf", "Hf", "Hf", "Hf", "Hf", "Hf", "Zr", "Zr", "Zr", "Pb", "Pb", "Pb", "Pb", "Pb", "Pb", "Pb", "Pb", "Pb", "Pb", "Pb", "Pb", "Pb"], "cell": [[5.78, 0.0, 0.0], [0.0, 5.78, 0.0], [0.001001, 0.0, 48.758306]], "positions": [[1.427086, 1.391615, 48.568285], [1.445002, 1.444998, 7.915083], [1.419266, 1.419284, 15.823606], [4.335002, 1.445002, 7.915097], [4.311087, 1.468991, 15.834068], [1.399131, 4.367125, 48.565242], [1.444998, 4.334998, 7.915083], [1.420341, 4.358893, 15.821504], [4.334998, 4.335002, 7.915097], [4.311092, 4.310419, 15.831964], [5.837098, -0.018045, 1.959689], [5.780021, 0.0, 9.893862], [5.752895, -0.006284, 17.802267], [2.839279, 2.860607, 2.024022], [2.889979, 2.89, 9.893862], [2.824638, 2.891078, 17.794641], [1.416585, 1.426568, 3.979841], [1.445002, 1.444998, 11.872642], [1.430188, 1.414156, 19.804088], [4.366355, 1.422457, 3.946467], [4.335002, 1.445002, 11.872628], [4.3162, 1.468825, 19.729817], [1.464286, 4.32682, 3.98182], [1.444998, 4.334998, 11.872642], [1.42906, 4.359539, 19.809474], [4.313699, 4.323291, 3.947585], [4.334998, 4.335002, 11.872628], [4.304503, 4.32133, 19.747397], [5.772337, -0.016006, 5.93728], [5.779979, 0.0, 13.851407], [2.89666, 2.866494, 5.946244], [2.890021, 2.89, 13.851407], [2.938925, 2.836167, 21.725139], [-0.026314, 0.035614, -0.007197], [5.78, 0.0, 7.91509], [5.92704, -0.000967, 15.823837], [2.89, 2.89, 7.91509], [3.03514, 2.890365, 15.828092], [5.78561, 0.153531, 3.966373], [5.78, 0.0, 11.872635], [5.928979, 0.004053, 19.772971], [2.885022, 3.052965, 3.956176], [2.89, 2.89, 11.872635], [3.041118, 2.89965, 19.774749], [2.888936, 0.066863, 1.984856], [2.89, 1.1e-05, 9.893862], [2.969225, 0.002314, 17.786566], [5.772345, 2.948559, 1.986985], [5.78, 2.890011, 9.893862], [5.860272, 2.889353, 17.792037], [2.893308, 5.826236, 5.950955], [2.89, 5.779989, 13.851407], [5.77764, 2.932584, 5.951774], [5.78, 2.889989, 13.851407], [5.84089, 2.919084, 21.773827], [1.251406, 1.655917, 23.82529], [1.226822, 1.672521, 31.878689], [1.222962, 1.676538, 40.196253], [4.08935, 1.193325, 23.882226], [4.103582, 1.22548, 32.414404], [4.098809, 1.222758, 40.702668], [4.389686, 1.424792, 0.004288], [1.744499, 4.606416, 23.632427], [1.677188, 4.55452, 31.881522], [1.672652, 4.554187, 40.210093], [4.56018, 4.110822, 24.010708], [4.553947, 4.107479, 32.417236], [4.553857, 4.109993, 40.70979], [4.360792, 4.383503, -0.026693], [0.314416, -0.184768, 25.928184], [0.36783, 0.0466, 34.233235], [0.326125, 0.104988, 42.550573], [2.62017, 3.07803, 25.909108], [2.523094, 2.9366, 34.215277], [2.549687, 2.85694, 42.519989], [1.226803, 1.660194, 28.197553], [1.213735, 1.66452, 36.56699], [1.163116, 1.714366, 44.817663], [4.120272, 1.208993, 27.75619], [4.116976, 1.217479, 36.031276], [4.066484, 1.158899, 44.416346], [1.690149, 4.577265, 28.253486], [1.664101, 4.562521, 36.569822], [1.712015, 4.61053, 44.802819], [4.606058, 4.084143, 27.802571], [4.567342, 4.11548, 36.034108], [4.621464, 4.062925, 44.468396], [5.5941, 5.775599, 21.709752], [5.440192, 5.692214, 30.061741], [5.413248, 5.7334, 38.367862], [5.575301, 5.764848, 46.708664], [3.254557, 2.896885, 30.084686], [3.257984, 2.8434, 38.385821], [3.152697, 2.762894, 46.671275], [5.82933, 0.012613, 23.842926], [5.780385, 0.0, 32.147963], [5.771494, -0.007126, 40.44768], [2.884698, 2.887657, 23.840721], [2.890385, 2.89, 32.147963], [2.899758, 2.900301, 40.445522], [2.879179, 2.939051, -0.014709], [5.768517, 0.022283, 28.004923], [5.780539, 0.0, 36.300549], [5.794141, -0.003765, 44.621744], [2.907485, 2.87416, 28.008309], [2.890539, 2.89, 36.300549], [2.872516, 2.908478, 44.600396], [2.829381, 5.623769, 25.884068], [2.901653, 5.694406, 34.221859], [2.890812, 5.775475, 42.538018], [5.78185, 3.000348, 25.899297], [5.769271, 2.804406, 34.226653], [5.814898, 2.75047, 42.545337], [3.050289, 0.078133, 21.884658], [2.861677, 0.027826, 30.064897], [2.879425, 0.085594, 38.379239], [2.905936, 0.158017, 46.714139], [-0.009628, 3.01695, 30.049897], [0.011806, 2.975594, 38.374445], [-0.079364, 2.98254, 46.702112]]}}, "run_times": ["r²SCAN relaxation of a strained layer in the DFT code, 4 runs (20 atoms): 20 to 151 s each on 16 vCPUs (AMD EPYC, Intel Xeon).", "r²SCAN bands and permittivity of a strained layer in the DFT code, 2 runs (20 atoms): 63 to 283 s each on 16 vCPUs (Intel Xeon).", "r²SCAN, HSE06, dielectric-dependent hybrid and spin–orbit levels of a strained layer in the DFT code, 2 runs (20 atoms): 128 to 253 s each on 16 vCPUs (Intel Xeon).", "r²SCAN relaxation of the superlattice (120 atoms): 658 s on 16 vCPUs (Intel Xeon)."]}